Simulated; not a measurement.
{"what": "The passage of one K atom through monolayer GaS with one S vacancy in the upper face.", "series": ["Metals through monolayer GaS with one S vacancy in the upper face (the metal changes)", "K through openings in monolayer GaS (the opening changes)", "K through sheets with one chalcogen vacancy in the upper face (the sheet changes)"], "method": "Plane-wave PAW DFT in our DFT code, with a smooth cutoff about 360 eV, Gaussian smearing of 0.01 eV, a dipole correction and a search for lower electronic states at each minimum and top. Structures, and every value that names no other method, are from r²SCAN+rVV10 on Γ alone, at its own lattice constant. The values of HSE06+rVV10, rev-vdW-DF2, RPBE are single points at those structures, and not their own minima or saddles. HSE06's rVV10 has our DFT code's own fitted damping. RPBE has no dispersion. Each value under energies includes the change that r²SCAN+rVV10 gave on a Γ-centred 3×3 k-mesh. The periodic cell is neutral, with one guest, and the sheet free-standing, with no substrate, metal film or field. Energies are static, with no zero-point or thermal terms, and with collinear spin and no spin–orbit coupling.", "search": "The learned potential PET-MAD-S 1.6 proposed the structures: it dropped the atom on up to ten spots of each face (or of one, where they're alike) and put it at 16 random places in the sheet, all within 2.7 Å of the defect's middle, and relaxed 13 ways through, of which 3 had their minima relaxed in DFT. The minima and tops given here were then relaxed in r²SCAN+rVV10, with every atom free and the cell fixed, the tops by a climbing elastic band. The atom was also dropped into the widest channel in r²SCAN+rVV10 itself. The path is the lowest over all those hops, which may be joined through copies by symmetry. Hops that looked far lower than the highest weren't climbed. No path was tried on which the atom stays behind in place of one of the sheet's, so a lower route may exist. The landings and the path were chosen on the coarser k-mesh. In choosing the deepest minimum, three more within 0.15 eV of the lowest were also compared on the finer one.", "lab_check": "The barriers are unchecked, as we found no measured one for a metal's passage through a known opening. Against related measurements, mostly on supported sheets or bulk crystals, r²SCAN+rVV10 missed two of our marks. Taking a top under the free atom's energy plus 0.3 eV as passable, it gave 4 of 5 reported outcomes (3 of them inferred with DFT's help), but not the only one that was blocked, Au at bilayer silica. For K on graphene it gave a binding 46% (0.46 eV) stronger, and a height just over 7% lower, than those on graphite, against marks of 25% and 7%. It met our marks on 6 bond lengths in graphene's holes (1.2% off on average; 4 are EXAFS fits of N-doped carbon powders) and on adatoms' sites and magnetism (5 of 6 right, but not Co's site).", "known_errors": "The search can miss a lower path or minimum. A second one, with other random starts and twice the effort, moved 5 of 58 random cases' barriers by over 0.1 eV: one down by 0.4 eV (53%), and four up by 8 to 14%. Another learned potential led DFT to a barrier over 0.1 eV lower in 2 of 27 (by 4 to 5%), and to such a deeper minimum in 1 of 28 (by 7% of its binding). Cells about twice as large moved 10 barriers by 0.05 eV on average (1.5% of their mean, but 45% of the smallest), and their binding energies by up to 7%, though the cases that depend most on the k-mesh weren't among them. In 4 cases VASP, on the same structures, differed by up to 0.02 eV in the barrier (at most 8%) and up to 0.13 eV in the binding energy (29% of that one).", "definitions": "A minimum counts if the guest has pulled none of the sheet's atoms from its place and lies within 3.5 Å of the defect's axis, or else only where no other was found. A landing is the lowest such one that an atom dropped from that side relaxed into, which can lie within the sheet, or at which the proposed paths stopped at over 2.8 Å from the middle on that side, if the way from there has the same top. A barrier is the path's top over that landing, so it leaves out the energy to get away again afterwards. The binding energy is the free atom's and the empty sheet's, less that of the deepest minimum that counts, which needn't lie on the path. A height is over the sheet's middle plane, as that lies about the atom. The solid metal is bcc K. An atom is out of its place if it has lost over half of its bonds or, except at a landing, if the guest has taken its site. Such exchanges weren't searched for, and can lie much deeper.", "doubts": ["Some of these results are doubtful; see the notes after them."], "empty_sheet": {"cell": "Ga32S31", "unstrained_lattice_constant_A": 3.577, "faces_are_alike": false, "widest_straight_channel_radius_to_the_nuclei_A": 1.96, "cell_moment_muB": {"r²SCAN+rVV10": 0.0, "HSE06+rVV10": 0.0, "rev-vdW-DF2": 0.0, "RPBE": 0.0}, "highest_filled_and_lowest_empty_level_from_the_upper_vacuum_eV": {"r²SCAN+rVV10": [-6.12, -4.05], "HSE06+rVV10": [-6.36, -3.89]}, "about": "This is the lowest form that was found from starts near the plain cut. One whose atoms have hopped to other sites could be lower.", "largest_move_as_the_opening_relaxed_A": 0.27}, "free_atom_moment_muB": {"r²SCAN+rVV10": 1.0, "HSE06+rVV10": 1.0, "rev-vdW-DF2": 1.0, "RPBE": 1.0}, "energies": {"barrier_from_above_eV": {"r²SCAN+rVV10": 3.82, "HSE06+rVV10": 3.64, "rev-vdW-DF2": 3.21, "RPBE": 3.26}, "barrier_from_below_eV": {"r²SCAN+rVV10": 3.89, "HSE06+rVV10": 3.71, "rev-vdW-DF2": 3.33, "RPBE": 3.35}, "binding_energy_eV": {"r²SCAN+rVV10": 2.34, "HSE06+rVV10": 2.22, "rev-vdW-DF2": 2.1, "RPBE": 1.76}, "top_over_the_free_atom_eV": {"r²SCAN+rVV10": 1.55, "HSE06+rVV10": 1.49, "rev-vdW-DF2": 1.23, "RPBE": 1.59}, "deepest_minimum_over_the_solid_metal_eV": {"r²SCAN+rVV10": -1.42}, "top_over_the_solid_metal_eV": {"r²SCAN+rVV10": 2.47}, "deepest_minimum_over_an_adatom_on_the_perfect_sheet_eV": {"r²SCAN+rVV10": -1.06, "HSE06+rVV10": -1.0, "rev-vdW-DF2": -0.95, "RPBE": -0.96}, "top_over_an_adatom_on_the_perfect_sheet_eV": {"r²SCAN+rVV10": 2.82, "HSE06+rVV10": 2.71, "rev-vdW-DF2": 2.37, "RPBE": 2.39}}, "agreement": {"barrier_from_above": "The 4 functionals span 0.61 eV (16% of r²SCAN+rVV10's value), and agree on the sign.", "binding_energy": "The 4 functionals span 0.58 eV (25% of r²SCAN+rVV10's value), and agree on the sign.", "top_over_the_free_atom": "The 4 functionals span 0.36 eV (23% of r²SCAN+rVV10's value), and agree on the sign."}, "rates": {"about": "log₁₀ of the passages a second of an atom at the upper landing, by Arrhenius's law with an assumed, and not calculated, attempt frequency of 10¹³ per second. It leaves out getting away on the far side, and the atom's leaving by easier ways.", "at_100_C": {"r²SCAN+rVV10": -38.6, "HSE06+rVV10": -36.2, "rev-vdW-DF2": -30.4, "RPBE": -31.0, "spread_in_decades": 8.2}, "at_400_C": {"r²SCAN+rVV10": -15.6, "HSE06+rVV10": -14.3, "rev-vdW-DF2": -11.0, "RPBE": -11.4, "spread_in_decades": 4.6}}, "landing_from_above": {"height_A": 4.27, "nearest_neighbours_A": {"S": [3.21, 3.21], "Ga": [3.53, 3.54]}, "guest_hirshfeld_moment_muB": 0.01, "guest_bader_charge_e": 0.89, "largest_move_of_a_sheet_atom_A": 0.37, "cell_moment_muB": {"r²SCAN+rVV10": 1.0, "HSE06+rVV10": 1.0, "rev-vdW-DF2": 1.0, "RPBE": 1.0}, "highest_filled_and_lowest_empty_level_from_the_upper_vacuum_eV": {"r²SCAN+rVV10": [-3.9, -3.27], "HSE06+rVV10": [-4.06, -3.17]}}, "landing_from_below": {"height_A": -4.65, "nearest_neighbours_A": {"S": [3.1, 3.11, 3.14]}, "guest_hirshfeld_moment_muB": 0.0, "guest_bader_charge_e": 0.9, "largest_move_of_a_sheet_atom_A": 0.41, "cell_moment_muB": {"r²SCAN+rVV10": 1.0, "HSE06+rVV10": 1.0, "rev-vdW-DF2": 1.0, "RPBE": 1.0}, "highest_filled_and_lowest_empty_level_from_the_upper_vacuum_eV": {"r²SCAN+rVV10": [-5.03, -4.41], "HSE06+rVV10": [-5.18, -4.3]}}, "top_of_the_path": {"height_A": -2.43, "nearest_neighbours_A": {"S": [2.73, 2.73, 2.73]}, "guest_hirshfeld_moment_muB": 0.04, "guest_bader_charge_e": 0.78, "sheet_bonds_opened": ["Ga–Ga from 2.47 to 7.37 Å", "Ga–S from 2.33 to 6.77 Å", "Ga–S from 2.33 to 6.69 Å"], "largest_move_of_a_sheet_atom_A": 5.54, "cell_moment_muB": {"r²SCAN+rVV10": 1.0, "HSE06+rVV10": 1.0, "rev-vdW-DF2": 1.0, "RPBE": 1.0}, "highest_filled_and_lowest_empty_level_from_the_upper_vacuum_eV": {"r²SCAN+rVV10": [-5.68, -4.91], "HSE06+rVV10": [-5.86, -4.82]}, "energy_of_bending_the_sheet_alone_eV": 4.72}, "path": {"about": "From above to below, in r²SCAN+rVV10, without the finer mesh. Energies count from the landing from above, and the images' include the smearing's entropy.", "steps": [{"minimum_eV": 0.0, "height_A": 4.27, "nearest_neighbours_A": {"S": [3.21, 3.21], "Ga": [3.53, 3.54]}}, {"hop": "not climbed, as it looked far lower than the highest"}, {"minimum_eV": 1.56, "height_A": 3.8, "nearest_neighbours_A": {"S": [3.18, 3.19], "Ga": [3.43, 3.48, 3.49]}}, {"hop": "climbed", "top_eV": 2.99, "images_height_A": [3.8, 4.01, 3.88, 3.65, 3.01, 1.99, 0.48, 0.1, 0.04], "images_eV": [1.56, 1.82, 2.24, 2.21, 2.54, 2.99, 2.11, 1.92, 1.93], "images_cell_moment_muB": [1.0, 1.0, 1.0, 1.0, 1.0, 1.0, 1.0, 1.0, 1.0]}, {"minimum_eV": 1.93, "height_A": 0.04, "nearest_neighbours_A": {"S": [3.1, 3.1, 3.12, 3.12, 3.17]}}, {"hop": "climbed", "top_eV": 2.27, "images_height_A": [0.04, 0.0, -0.15, -0.18, -0.19, -0.19, -0.2, -0.22], "images_eV": [1.93, 1.92, 1.75, 1.92, 2.11, 2.27, 2.23, 2.17], "images_cell_moment_muB": [1.0, 1.0, 1.0, 1.0, 1.0, 1.0, 1.0, 1.0], "its_dips_relaxed": [{"minimum_eV": 1.75, "height_A": -0.16, "nearest_neighbours_A": {"S": [3.05, 3.05, 3.11, 3.21, 3.21], "Ga": [3.28]}}]}, {"minimum_eV": 2.17, "height_A": -0.22, "nearest_neighbours_A": {"S": [3.0, 3.04, 3.04, 3.24, 3.26], "Ga": [3.33]}}, {"hop": "climbed", "top_eV": 3.49, "images_height_A": [-0.22, -0.92, -1.24, -1.64, -2.43, -3.29, -4.03, -4.42, -4.33], "images_eV": [2.17, 2.42, 3.02, 3.23, 3.49, 2.98, 2.07, 1.73, 1.71], "images_cell_moment_muB": [1.0, 1.0, 1.0, 1.0, 1.0, 1.0, 1.0, 1.0, 1.0]}, {"minimum_eV": 1.71, "height_A": -4.33, "nearest_neighbours_A": {"S": [2.99, 3.02, 3.17]}}, {"hop": "not climbed, as it looked far lower than the highest"}, {"minimum_eV": 1.37, "height_A": -4.7, "nearest_neighbours_A": {"S": [3.08, 3.16, 3.25]}}, {"hop": "not climbed, as it looked far lower than the highest"}, {"minimum_eV": -0.08, "height_A": -4.65, "nearest_neighbours_A": {"S": [3.1, 3.11, 3.14]}}], "crosses_this_far_from_the_axis_A": 1.9, "higher_paths_tops_eV": [4.43, 4.44]}, "structures": {"about": "Cartesian positions in Å, from r²SCAN+rVV10, of the guest and of 24 of the sheet's atoms about its way.", "cell": [[14.308, 0.0, 0.0], [-7.154, 12.391, 0.0], [0.0, 0.0, 19.0]], "empty": ["Ga -1.56 0.90 1.17", "Ga -1.74 1.00 -1.29", "S 0.00 0.00 -2.47", "Ga -3.56 4.09 1.24", "S -1.74 2.99 2.26", "S -1.79 3.10 -2.29", "Ga 0.00 -1.80 1.17", "Ga 0.00 -2.01 -1.29", "S 1.72 -3.00 2.26", "S 1.79 -3.10 -2.29", "Ga 1.56 0.90 1.17", "Ga 1.74 1.00 -1.29", "S 3.46 0.01 2.26", "S 3.58 0.00 -2.29", "Ga 0.00 4.12 1.22", "Ga 0.00 4.14 -1.22", "S 1.74 2.99 2.26", "S 1.79 3.10 -2.29", "S -3.46 0.01 2.26", "S -3.58 0.00 -2.29", "Ga -3.57 -2.06 1.22", "Ga -3.59 -2.07 -1.22", "S -1.72 -3.00 2.26", "S -1.79 -3.10 -2.29"], "landing_from_above": ["K 0.00 1.07 4.16", "Ga -1.72 0.73 1.09", "Ga -1.79 1.02 -1.35", "S 0.00 0.04 -2.48", "Ga -3.58 4.09 1.23", "S -1.75 2.91 2.19", "S -1.81 3.13 -2.35", "Ga 0.00 -1.44 1.19", "Ga 0.00 -1.94 -1.22", "S 1.72 -2.95 2.27", "S 1.78 -3.07 -2.24", "Ga 1.72 0.73 1.09", "Ga 1.79 1.02 -1.35", "S 3.60 -0.01 2.30", "S 3.62 -0.02 -2.34", "Ga 0.00 4.05 1.16", "Ga 0.00 4.12 -1.27", "S 1.75 2.90 2.19", "S 1.81 3.13 -2.35", "S -3.60 -0.01 2.30", "S -3.62 -0.02 -2.34", "Ga -3.59 -2.09 1.25", "Ga -3.59 -2.06 -1.19", "S -1.71 -2.95 2.27", "S -1.78 -3.07 -2.24"], "landing_from_below": ["K -0.06 2.14 -4.62", "Ga -1.21 0.70 1.28", "Ga -1.69 0.94 -1.12", "S 0.05 -0.03 -2.40", "Ga -3.51 4.07 1.28", "S -1.72 2.98 2.27", "S -1.76 3.07 -2.19", "Ga -0.19 -1.86 1.17", "Ga 0.00 -2.12 -1.28", "S 1.66 -2.98 2.21", "S 1.81 -3.13 -2.37", "Ga 1.48 1.08 1.24", "Ga 1.81 1.01 -1.21", "S 3.41 0.05 2.23", "S 3.60 0.01 -2.34", "Ga -0.01 4.16 1.31", "Ga 0.02 4.17 -1.13", "S 1.80 3.14 2.32", "S 1.78 3.12 -2.28", "S -3.42 -0.01 2.26", "S -3.53 0.00 -2.25", "Ga -3.59 -2.06 1.24", "Ga -3.57 -2.09 -1.21", "S -1.82 -3.13 2.29", "S -1.82 -3.12 -2.36"], "top_of_the_path": ["K -1.68 1.00 -2.44", "Ga -1.44 0.91 1.29", "Ga -5.90 -1.27 -4.16", "S 0.68 -0.31 -2.85", "Ga -3.49 4.15 1.23", "S -1.70 3.07 2.29", "S -1.75 3.73 -2.57", "Ga 0.13 -1.79 1.09", "Ga 0.17 -1.93 -1.38", "S 1.80 -2.96 2.32", "S 1.93 -3.17 -2.20", "Ga 1.70 0.91 1.08", "Ga 1.82 0.96 -1.39", "S 3.53 0.04 2.32", "S 3.77 0.03 -2.20", "Ga 0.03 4.15 1.20", "Ga -0.01 4.21 -1.24", "S 1.78 2.99 2.21", "S 1.84 3.14 -2.25", "S -3.43 0.06 2.36", "S -4.09 -0.26 -2.60", "Ga -3.50 -1.96 1.26", "Ga -3.56 -2.01 -1.19", "S -1.62 -2.92 2.22", "S -1.74 -3.03 -2.23"]}, "notes_on_the_results": {"doubts": ["The finer k-mesh moved r²SCAN+rVV10's barrier from 3.49 to 3.82 eV, so it probably depends on the cell's size too."]}, "run_times": ["relaxation with r²SCAN+rVV10 in our DFT code (4 atoms): 8 s on 8 vCPUs (AMD EPYC).", "starting structures, relaxed by the learned potential PET-MAD-S 1.6 (63 atoms): 28 s on 4 vCPUs (AMD EPYC).", "r²SCAN+rVV10 relaxations in our DFT code, with searches for lower electronic states, 33 runs (63 to 64 atoms): 27 to 284 s each on 16 vCPUs (AMD EPYC, Intel Xeon).", "a search for resting places and paths, by the learned potential PET-MAD-S 1.6 (64 atoms): 1,718 s on 8 vCPUs (AMD EPYC).", "r²SCAN+rVV10 climbing elastic band in our DFT code, with a search for lower electronic states at its top, 6 runs (64 atoms): 428 to 1,938 s each on 16 vCPUs (AMD EPYC, Intel Xeon).", "single points in our DFT code, with searches for lower electronic states, by r²SCAN+rVV10, rev-vdW-DF2, RPBE, 8 runs (1 to 64 atoms): 33 to 662 s each on 16 vCPUs (AMD EPYC, AMD EPYC 9755, Intel Xeon Platinum 8488C).", "HSE06+rVV10 single point in our DFT code, started from r²SCAN+rVV10's, with searches for lower electronic states, 3 runs (64 atoms): 26 to 34 s each on one H100.", "single points in our DFT code, with searches for lower electronic states, by r²SCAN+rVV10 (63 atoms): 128 s on 16 vCPUs (Intel Xeon).", "HSE06+rVV10 single point in our DFT code, started from r²SCAN+rVV10's, with searches for lower electronic states, 2 runs (1 to 63 atoms): 10 to 15 s each on one H200.", "r²SCAN+rVV10 relaxation of the solid metal in our DFT code (1 atoms): 9 s on 8 vCPUs (AMD EPYC)."]}